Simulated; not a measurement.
{"material": "amorphous Al₅₄Si₂₈Ti₁₈ oxide", "family": "silicate glasses and oxynitrides", "design": {"base": "Al", "second": "Si", "second_percent": 28, "third": "Ti", "third_percent": 18, "fourth": null, "fourth_percent": 0, "nitrogen": 0}, "nominal_atomic_percent": {"Al": 19.78, "O": 63.37, "Si": 10.26, "Ti": 6.59}, "method": "One cell of this glass, which learned potentials quenched from the melt and DFT then relaxed. One cell's values scatter about the glass's. Springs kept the hot anions from pairing. So fast a quench leaves more disorder than a real glass has, and the composition may really crystallise or unmix. VASP then calculated the cells in r²SCAN+rVV10 at one k-point, without spin. A cell counts as relaxed if no force is over 0.15 eV/Å. A learned potential proposes how the ions follow a strain or a field, and directions in which it slides are pinned. That can leave one cell's modulus a fifth too high. The moduli are Voigt's averages, an upper bound. Neighbours are counted within 1.32 times the cation's usual distance to its three nearest anions, and their means are over the cations. The mean bond length averages each kind of bond's median. The formation energy is from the elements' crystals and molecules, whose runs had their own cutoff and k-meshes, with no correction. The electrons' responses are plain r²SCAN's. The spectrum is of independent electrons on a finer mesh, with the empty bands raised by HSE06's shift. Tauc's line is fitted where α is 30,000 to 200,000 per cm, and no gap is given where it ends well below the cells' lowest transitions. The index is at 633 nm, from ε∞ in a finite field, with that spectrum's dispersion.", "check_against_measurements": {"summary": "Against measurements on dense films and bulk glasses of oxides and oxynitrides, this method's mean error, and its root-mean-square error in a change, were: density 1% low and 5% (45 cases); Young's modulus 18% low and 21% (29 cases); index 1% high and 3% (34 cases); dielectric constant κ 3% low and 37% (76 cases); Tauc gap 13% low and 23% (31 cases, and 1 with no value). Over amorphous materials of all sorts, they were 1% high and 2% for 50 bond lengths, and 1% high and 13% for 53 coordination numbers. No formation energy or thermal conductivity was compared.", "properties": {"density": {"bar": "met", "least_change_taken_as_resolved": "12%"}, "Young's modulus": {"bar": "missed, with an error in a change of 21% (23% among films), against a bar of 11% and 64% for predicting no change", "least_change_taken_as_resolved": "26%"}, "refractive index": {"bar": "missed, with an error in a change of 4.1% among films, against a bar of 3.5% and 19% for predicting no change", "least_change_taken_as_resolved": "7%"}, "dielectric constant κ": {"bar": "missed, with an error in a change of 37% (45% among films), against a bar of 15% and 90% for predicting no change", "least_change_taken_as_resolved": "57%"}, "Tauc gap": {"bar": "missed, with an error in a change of 23%, against a bar of 9% and 39% for predicting no change", "least_change_taken_as_resolved": "26%"}, "mean bond length": {"bar": "missed, with an error in a change of 2.7% among films, against a bar of 2% and 22% for predicting no change", "least_change_taken_as_resolved": "4%"}, "mean coordination number": {"bar": "missed, with an error in a change of 13% (15% among films), against a bar of 10% and 69% for predicting no change", "least_change_taken_as_resolved": "17%"}}}, "atoms_in_the_cell": {"Al": 20, "O": 64, "Si": 10, "Ti": 7}, "density_g_per_cm3": 2.878, "youngs_modulus_gpa": 104.187, "mean_coordination": 4.405, "mean_bond_length_angstrom": 1.785, "formation_energy_ev_per_atom": -3.126, "static_dielectric_constant": 7.364, "refractive_index": 1.712, "tauc_gap_ev": 4.904, "bulk_modulus_gpa": 83.661, "shear_modulus_gpa": 40.306, "electronic_dielectric_constant": 2.858, "hse06_gap_between_levels_at_gamma_ev": 4.145, "failures": [], "structure_from_the_learned_potential": {"cubic_cell_side_angstrom": 10.793, "positions_angstrom": {"Al": [[1.237, 1.675, 2.051], [5.734, 5.286, 0.409], [1.152, 10.04, 5.439], [1.806, 3.175, 9.868], [1.72, 7.069, 2.161], [3.834, 5.579, 2.565], [0.311, 5.751, 8.922], [8.33, 2.67, 5.77], [8.09, 9.649, 8.085], [2.858, 5.938, 10.352], [3.257, 0.41, 3.983], [5.346, 9.381, 6.6], [0.228, 2.051, 4.518], [7.605, 2.961, 0.77], [0.696, 4.195, 1.842], [6.771, 7.523, 9.031], [6.166, 9.354, 3.519], [3.504, 8.092, 4.603], [4.555, 4.506, 8.607], [1.413, 8.876, 10.651]], "O": [[9.384, 7.073, 5.167], [8.932, 4.341, 5.722], [10.776, 0.659, 2.761], [1.914, 5.335, 2.302], [3.922, 5.125, 0.777], [3.526, 3.23, 9.438], [8.165, 8.579, 9.602], [4.482, 1.519, 4.735], [5.372, 4.338, 6.972], [4.042, 0.719, 0.058], [5.111, 8.719, 4.956], [3.238, 7.27, 3.058], [1.711, 9.875, 1.307], [0.708, 3.016, 3.154], [8.383, 0.502, 8.348], [2.97, 6.924, 5.758], [7.853, 2.916, 7.462], [1.422, 4.894, 10.012], [6.455, 8.882, 1.854], [0.284, 2.96, 6.039], [8.902, 9.928, 2.186], [1.087, 2.379, 8.515], [8.607, 7.171, 1.019], [8.358, 2.556, 10.072], [8.427, 2.09, 2.06], [6.473, 8.798, 7.844], [7.432, 4.76, 1.014], [7.311, 6.068, 8.247], [3.747, 9.304, 7.246], [2.181, 9.632, 9.363], [2.786, 1.1, 2.45], [10.336, 9.742, 4.63], [3.886, 6.032, 8.975], [9.974, 4.925, 1.535], [10.438, 9.009, 0.228], [6.123, 1.581, 9.015], [6.124, 0.129, 6.268], [0.32, 7.891, 2.731], [10.06, 6.81, 9.713], [1.925, 7.26, 0.366], [1.334, 10.606, 7.102], [2.565, 9.602, 4.512], [4.26, 4.509, 3.942], [6.028, 7.055, 10.547], [9.28, 1.621, 4.741], [3.033, 3.228, 6.274], [6.949, 6.074, 5.544], [1.2, 2.79, 0.702], [8.132, 5.896, 3.237], [4.532, 10.261, 2.978], [5.456, 6.423, 2.012], [6.89, 0.279, 3.809], [0.737, 8.208, 6.009], [4.173, 8.666, 0.725], [0.707, 5.532, 5.742], [3.293, 0.975, 7.911], [1.418, 6.704, 7.998], [5.813, 4.197, 9.794], [10.219, 4.688, 7.915], [9.161, 9.034, 6.922], [7.481, 8.385, 4.22], [5.921, 2.51, 0.959], [6.654, 2.584, 5.143], [1.622, 1.026, 4.974]], "Si": [[7.716, 1.897, 8.768], [6.056, 1.071, 4.987], [2.699, 10.242, 7.997], [8.6, 5.708, 1.724], [9.321, 7.891, 10.561], [9.918, 8.498, 5.648], [5.51, 7.847, 1.153], [7.912, 6.889, 4.486], [10.472, 4.448, 6.367], [1.537, 6.78, 6.418]], "Ti": [[1.918, 1.861, 7.053], [8.718, 0.72, 3.064], [10.658, 9.548, 2.243], [3.619, 10.362, 1.337], [4.518, 3.503, 5.369], [7.212, 4.954, 6.926], [5.0, 2.208, 10.26]]}}, "structure_relaxed_by_dft": {"cubic_cell_side_angstrom": 10.794, "positions_angstrom": {"Al": [[1.235, 1.671, 2.03], [5.745, 5.302, 0.412], [1.15, 10.033, 5.431], [1.818, 3.187, 9.849], [1.726, 7.066, 2.158], [3.841, 5.579, 2.558], [0.306, 5.749, 8.924], [8.333, 2.659, 5.772], [8.085, 9.636, 8.087], [2.872, 5.96, 10.333], [3.254, 0.412, 3.986], [5.336, 9.362, 6.617], [0.227, 2.046, 4.506], [7.599, 2.973, 0.778], [0.708, 4.196, 1.833], [6.769, 7.509, 9.028], [6.171, 9.349, 3.524], [3.511, 8.089, 4.597], [4.572, 4.516, 8.6], [1.417, 8.889, 10.666]], "O": [[9.376, 7.052, 5.182], [8.928, 4.33, 5.71], [10.77, 0.661, 2.751], [1.93, 5.33, 2.296], [3.933, 5.146, 0.761], [3.528, 3.242, 9.396], [8.175, 8.559, 9.594], [4.477, 1.51, 4.747], [5.377, 4.313, 6.974], [3.997, 0.762, 0.054], [5.116, 8.717, 4.963], [3.245, 7.271, 3.053], [1.709, 9.874, 1.333], [0.7, 3.009, 3.135], [8.381, 0.488, 8.368], [2.966, 6.933, 5.758], [7.863, 2.905, 7.468], [1.441, 4.909, 9.999], [6.472, 8.89, 1.858], [0.281, 2.962, 6.024], [8.895, 9.95, 2.181], [1.084, 2.402, 8.494], [8.609, 7.178, 1.044], [8.365, 2.553, 10.089], [8.408, 2.116, 2.085], [6.476, 8.78, 7.843], [7.435, 4.767, 1.005], [7.303, 6.044, 8.256], [3.742, 9.285, 7.274], [2.161, 9.689, 9.389], [2.785, 1.107, 2.458], [10.332, 9.733, 4.601], [3.912, 6.051, 8.96], [9.983, 4.92, 1.535], [10.441, 9.0, 0.241], [6.123, 1.593, 9.038], [6.103, 0.119, 6.294], [0.335, 7.896, 2.736], [10.057, 6.781, 9.745], [1.939, 7.273, 0.368], [1.333, 10.603, 7.094], [2.581, 9.604, 4.524], [4.286, 4.494, 3.925], [6.036, 7.061, 10.552], [9.284, 1.607, 4.744], [3.026, 3.223, 6.245], [6.94, 6.048, 5.547], [1.229, 2.8, 0.69], [8.137, 5.861, 3.247], [4.541, 10.266, 2.978], [5.462, 6.431, 2.018], [6.894, 0.266, 3.836], [0.725, 8.216, 5.995], [4.191, 8.699, 0.723], [0.706, 5.537, 5.74], [3.296, 0.976, 7.882], [1.396, 6.724, 8.0], [5.812, 4.201, 9.804], [10.209, 4.699, 7.904], [9.142, 9.047, 6.896], [7.486, 8.363, 4.212], [5.912, 2.527, 0.982], [6.655, 2.57, 5.159], [1.616, 1.02, 4.961]], "Si": [[7.722, 1.89, 8.782], [6.046, 1.057, 5.009], [2.693, 10.243, 8.001], [8.605, 5.702, 1.726], [9.323, 7.884, 10.575], [9.902, 8.494, 5.629], [5.519, 7.857, 1.155], [7.907, 6.861, 4.49], [10.468, 4.448, 6.356], [1.529, 6.794, 6.416]], "Ti": [[1.916, 1.863, 7.039], [8.701, 0.729, 3.068], [10.651, 9.551, 2.262], [3.617, 10.387, 1.34], [4.523, 3.501, 5.364], [7.209, 4.932, 6.933], [4.997, 2.236, 10.277]]}}, "run_times": ["melt and quench on the learned potential PET-MAD-S 1.6 (with VASP's single points, to correct its pressure), 6 runs (101 atoms): 6,722 to 8,870 s each on 4 vCPUs (AMD EPYC).", "r²SCAN+rVV10 relaxation in VASP, 6 runs (101 atoms): 322 to 899 s each on 16 vCPUs (AMD EPYC, Intel Xeon).", "r²SCAN response to a field in VASP, 4 runs (101 atoms): 637 to 1,458 s each on 16 vCPUs (AMD EPYC, Intel Xeon).", "r²SCAN+rVV10 force constants in VASP, 4 runs (101 atoms): 481 to 877 s each on 16 vCPUs (AMD EPYC, Intel Xeon).", "r²SCAN+rVV10 elastic constants in VASP, 5 runs (101 atoms): 694 to 1,197 s each on 16 vCPUs (AMD EPYC, Intel Xeon).", "HSE06 levels in VASP, 4 runs (101 atoms): 113 to 153 s each on 16 vCPUs (AMD EPYC, Intel Xeon).", "r²SCAN optical spectrum in VASP, 4 runs (101 atoms): 529 to 898 s each on 16 vCPUs (AMD EPYC).", "r²SCAN+rVV10 elastic constants in VASP, with no result: 1,127 s on 16 vCPUs (AMD EPYC)."]}